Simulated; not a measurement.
{"formula": "Y5ScN6", "space_group": "C2/m", "property": "point defect", "of": {"defect": "Sc vacancy"}, "method": {"name": "HSE06 supercell at one k-point, with the atoms held where r²SCAN left them after a search in PBEsol, and corrected for its size", "program": "VASP 6.6.1, with our DFT code for the band gap and the permittivities, and pydefect 0.10.1 for the correction"}, "notes": ["Charges from +3 to −3 were calculated, in a supercell of 60 atoms whose images lie 9.7 Å apart. There, at one mean-value k-point, away from Γ, VASP relaxed 32 defect structures with PBEsol, and then, with r²SCAN, the best at each charge that the defect held. A relaxation stops, often at its first step in the second functional, once it is predicted to gain under 4 meV more in the first or 8 meV in the second, and that gain is counted. One that runs out of steps may have up to 50 meV left. The size correction (after Kumagai and Oba) uses a static permittivity of 94 to 135 by axis.", "At a charge of −1 or above, the vacancy's holes can bond the anions around it in many ways. So further starting structures brought those anions together, or moved one towards the empty site. The most promising new structures, if any, were also relaxed in r²SCAN, and count where it finds them clearly lower. A still lower one isn't ruled out.", "Only the nearest neighbours are listed, so longer bonds may be left out."], "caution": "Some of these results are doubtful; see the notes after them.", "structure": {"cell": {"a": 5.923, "b": 10.26, "c": 5.92, "beta": 109.47}, "sites": [["Y", "2a", 0, 0, 0], ["Y", "4g", 0, 0.335, 0], ["Y", "4h", 0, 0.1669, 0.5], ["Sc", "2d", 0, 0.5, 0.5], ["N", "4i", 0.2568, 0, 0.7452], ["N", "8j", 0.2443, 0.3375, 0.7455]], "relaxed_in": "r²SCAN", "starting_structure": "a calculated one from the Alexandria database"}, "values": {"host_band_gap_eV": 1.07}, "ground_state": {"method": "r²SCAN", "program": "our DFT code", "energy_above_hull_meV_per_atom": 35, "magnetic_order": "none"}, "notes_on_the_results": {"notes": ["VASP then ran HSE06 on seven of the defect's structures and on the perfect cell, with the atoms held. Those are the states that were stable in r²SCAN or might become so, and the hybrid hasn't tested any other charge. The valence-band top is the perfect cell's highest level, moved by r²SCAN's step from its k-point to the true top, and the gap of 1.1 eV is HSE06's by our DFT code.", "As the Fermi level rises through the gap, the defect's charge seems to go from +3 to −3. (+3/−3) isn't settled: at a charge of 0, a further hole may well be held like the one before it, but this method can't show by how much. The charge of +3 may not be stable at all, since the state at a charge of 0 may lie lower.", "Counting from the valence-band top, the study from r²SCAN's energies, in the same gap, has (+3/−3) unsettled at 0.41 eV. Not all of that study's levels are settled.", "At a charge of −3, its 6 nearest N (at first 2.36 Å away) move about 0.25 Å outwards. At a charge of +3, one N atom nearby moves 2.1 Å, and then has 2 N at 1.32 to 1.35 Å.", "At a charge of +2, HSE06 leaves a force of 1.3 eV/Å, net of any in the perfect cell, on an atom of a localised state that misses being stable by 0.43 eV, so that state might gain up to some tenths of an eV by relaxing.", "These further numbers aren't settled. By HSE06's own states, at +3, +2, +1, 0, −1, −2 and −3, (0/−1) lies 0.11 eV inside the valence band, and (+3/−3) lies 0.48 eV above the valence-band top. The energy of so spread a hole depends on the cell. At its one k-point, the perfect crystal's highest filled level lies 0.39 eV below the valence-band top, and the hole gains up to 0.15 eV by exchange with itself.", "The study in r²SCAN has these doubts, which the hybrid hasn't tested. With the Fermi level at the valence-band top, Y on Sc's site and a distant vacancy of Y together cost 0.5 eV less, so there this vacancy may turn into such a pair.", "The remaining notes are on the crystal's structure and ground state.", "At its size, the gap in r²SCAN is typically 20 to 40% too narrow, by our tests, and can be under half the real one."], "on_the_method": {"known_error": "This sort of defect wasn't checked systematically, but donors' levels deeper than 0.1 eV were 0.3 eV from measured ones on average, and anion vacancies' 0.5 eV."}}, "run_times": {"this_property": ["Our DFT code, r²SCAN single point (12 atoms, 4×4×4 k-mesh): 7 s on 4 vCPUs (AMD EPYC).", "Our DFT code, HSE06 single point with band energies (12 atoms, 100 k-points, bands at 5 k-points): 63 s on 16 vCPUs (AMD EPYC).", "Our DFT code, r²SCAN single point with band energies (12 atoms, 5×5×5 k-mesh, bands at 4 k-points): 13 s on 4 vCPUs (AMD EPYC).", "Our DFT code, r²SCAN DFPT Γ-point phonons, permittivity and Born charges with their ground state (12 atoms, 135 k-points, 525-point k-mesh for the density and further k-points of its own for the field's response): 1.7 min on 16 vCPUs (AMD EPYC).", "pydefect, finite-size charge corrections, 46 runs: 2 to 4 s each on 4 vCPUs, summing to 1.9 min.", "Its runs, timed or not, include those on the perfect crystal, and the semilocal search for the defect's structures."]}}